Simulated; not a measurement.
{"material": "amorphous Zr₅₉Hf₄₁ oxynitride with 5% N", "family": "amorphous high-κ oxides", "design": {"base": "Zr", "second": "Hf", "second_percent": 41, "third": null, "third_percent": 0, "fourth": null, "fourth_percent": 0, "nitrogen": 5}, "nominal_atomic_percent": {"Hf": 13.89, "N": 3.31, "O": 62.81, "Zr": 19.99}, "method": "One cell of this glass, which learned potentials quenched from the melt and DFT then relaxed. One cell's values scatter about the glass's. Springs kept the hot anions from pairing. So fast a quench leaves more disorder than a real glass has, and the composition may really crystallise or unmix. VASP then calculated the cells in r²SCAN+rVV10 at one k-point, without spin. A cell counts as relaxed if no force is over 0.15 eV/Å. A learned potential proposes how the ions follow a strain or a field, and directions in which it slides are pinned. That can leave one cell's modulus a fifth too high. The moduli are Voigt's averages, an upper bound. Neighbours are counted within 1.32 times the cation's usual distance to its three nearest anions, and their means are over the cations. The mean bond length averages each kind of bond's median. The formation energy is from the elements' crystals and molecules, whose runs had their own cutoff and k-meshes, with no correction. The electrons' responses are plain r²SCAN's. The spectrum is of independent electrons on a finer mesh, with the empty bands raised by HSE06's shift. Tauc's line is fitted where α is 30,000 to 200,000 per cm, and no gap is given where it ends well below the cells' lowest transitions. The index is at 633 nm, from ε∞ in a finite field, with that spectrum's dispersion.", "check_against_measurements": {"summary": "Against measurements on dense films and bulk glasses of oxides and oxynitrides, this method's mean error, and its root-mean-square error in a change, were: density 1% low and 5% (45 cases); Young's modulus 18% low and 21% (29 cases); index 1% high and 3% (34 cases); dielectric constant κ 3% low and 37% (76 cases); Tauc gap 13% low and 23% (31 cases, and 1 with no value). Over amorphous materials of all sorts, they were 1% high and 2% for 50 bond lengths, and 1% high and 13% for 53 coordination numbers. No formation energy or thermal conductivity was compared.", "properties": {"density": {"bar": "met", "least_change_taken_as_resolved": "12%"}, "Young's modulus": {"bar": "missed, with an error in a change of 21% (23% among films), against a bar of 11% and 64% for predicting no change", "least_change_taken_as_resolved": "26%"}, "refractive index": {"bar": "missed, with an error in a change of 4.1% among films, against a bar of 3.5% and 19% for predicting no change", "least_change_taken_as_resolved": "7%"}, "dielectric constant κ": {"bar": "missed, with an error in a change of 37% (45% among films), against a bar of 15% and 90% for predicting no change", "least_change_taken_as_resolved": "57%"}, "Tauc gap": {"bar": "missed, with an error in a change of 23%, against a bar of 9% and 39% for predicting no change", "least_change_taken_as_resolved": "26%"}, "mean bond length": {"bar": "missed, with an error in a change of 2.7% among films, against a bar of 2% and 22% for predicting no change", "least_change_taken_as_resolved": "4%"}, "mean coordination number": {"bar": "missed, with an error in a change of 13% (15% among films), against a bar of 10% and 69% for predicting no change", "least_change_taken_as_resolved": "17%"}}}, "known_limit": "In the comparison with measurements, five of nine films with much La or Zr had a calculated κ of 1.6 to 1.8 times the measured one, though two of LaLuO₃ had a third too little. So a rise in κ that comes from adding either may not be real.", "atoms_in_the_cell": {"Hf": 14, "N": 4, "O": 62, "Zr": 20}, "density_g_per_cm3": 7.179, "youngs_modulus_gpa": 145.894, "mean_coordination": 6.471, "mean_bond_length_angstrom": 2.134, "formation_energy_ev_per_atom": -3.559, "static_dielectric_constant": 22.278, "refractive_index": 2.199, "tauc_gap_ev": 4.687, "bulk_modulus_gpa": 144.237, "shear_modulus_gpa": 54.789, "electronic_dielectric_constant": 4.656, "hse06_gap_between_levels_at_gamma_ev": 4.41, "failures": [], "structure_from_the_learned_potential": {"cubic_cell_side_angstrom": 10.768, "positions_angstrom": {"Hf": [[3.926, 10.461, 2.652], [5.407, 5.281, 4.898], [3.432, 5.743, 7.207], [2.045, 8.606, 8.043], [0.673, 10.354, 3.074], [6.253, 0.217, 4.834], [3.917, 8.509, 5.305], [6.006, 7.795, 2.638], [3.306, 2.788, 4.07], [9.893, 7.054, 7.997], [4.52, 7.669, 10.271], [10.697, 8.945, 10.764], [7.473, 6.476, 10.649], [5.007, 10.248, 8.098]], "N": [[5.394, 9.422, 3.775], [6.677, 0.406, 9.093], [2.868, 2.207, 6.049], [6.015, 8.596, 8.87]], "O": [[0.79, 4.087, 0.28], [7.629, 4.469, 10.1], [8.921, 7.957, 10.404], [3.233, 7.047, 8.738], [1.466, 5.257, 7.246], [0.216, 8.81, 7.153], [5.643, 1.241, 6.679], [7.078, 5.732, 6.429], [6.191, 5.652, 1.467], [5.069, 4.333, 6.828], [8.554, 8.401, 6.89], [6.378, 8.089, 0.554], [9.572, 3.307, 1.952], [3.295, 6.336, 0.794], [10.206, 5.161, 9.057], [4.93, 6.927, 6.215], [1.966, 9.765, 1.342], [9.309, 5.386, 3.796], [9.211, 2.162, 10.188], [1.164, 6.492, 3.641], [3.172, 4.89, 5.207], [4.486, 0.569, 0.887], [7.257, 3.82, 4.511], [7.14, 2.764, 1.505], [6.722, 6.273, 3.829], [3.306, 9.764, 6.876], [5.739, 9.383, 6.303], [4.163, 6.915, 3.626], [10.071, 6.211, 6.193], [8.848, 5.736, 1.248], [9.384, 10.229, 9.629], [1.224, 1.548, 0.236], [0.642, 7.611, 9.315], [7.952, 6.504, 8.567], [8.033, 8.068, 2.597], [7.703, 0.76, 3.592], [4.929, 4.015, 3.362], [3.584, 9.378, 9.549], [0.546, 0.275, 5.133], [10.518, 1.33, 2.919], [10.221, 8.962, 4.123], [4.713, 1.219, 3.898], [9.968, 0.943, 7.339], [3.309, 4.194, 8.656], [10.42, 3.66, 5.939], [8.082, 3.437, 7.313], [4.599, 3.202, 0.236], [2.673, 3.768, 2.256], [2.428, 7.421, 6.274], [1.24, 3.28, 4.196], [0.423, 7.671, 1.554], [6.038, 2.791, 8.798], [1.182, 10.193, 9.424], [2.569, 9.204, 3.771], [9.995, 10.188, 1.509], [4.205, 8.564, 1.537], [7.223, 0.212, 0.869], [1.027, 2.507, 8.281], [2.33, 1.152, 2.916], [7.944, 0.167, 6.093], [5.586, 6.012, 9.548], [3.83, 1.087, 8.965]], "Zr": [[9.788, 9.901, 5.989], [7.499, 9.63, 10.203], [1.055, 5.216, 5.176], [2.468, 7.52, 2.33], [7.621, 4.531, 2.647], [6.728, 7.715, 7.177], [0.825, 2.032, 6.099], [9.489, 4.112, 0.011], [1.325, 4.298, 9.068], [8.64, 1.226, 1.998], [7.561, 1.489, 7.607], [9.746, 7.238, 2.969], [0.924, 2.77, 2.004], [2.753, 0.304, 10.576], [10.6, 1.062, 9.29], [8.698, 4.664, 5.692], [4.311, 4.64, 1.434], [4.118, 2.566, 7.584], [6.674, 4.655, 8.29], [6.029, 1.826, 10.748]]}}, "structure_relaxed_by_dft": {"cubic_cell_side_angstrom": 10.75, "positions_angstrom": {"Hf": [[3.928, 10.443, 2.644], [5.39, 5.268, 4.895], [3.433, 5.737, 7.205], [2.04, 8.594, 8.024], [0.676, 10.321, 3.082], [6.24, 0.221, 4.838], [3.901, 8.489, 5.283], [6.0, 7.776, 2.625], [3.317, 2.78, 4.051], [9.875, 7.05, 8.01], [4.518, 7.675, 10.24], [10.694, 8.942, 10.736], [7.475, 6.464, 10.633], [4.993, 10.235, 8.069]], "N": [[5.376, 9.408, 3.773], [6.661, 0.399, 9.085], [2.884, 2.202, 6.032], [5.988, 8.585, 8.856]], "O": [[0.777, 4.066, 0.284], [7.607, 4.468, 10.091], [8.929, 7.927, 10.362], [3.23, 7.047, 8.721], [1.455, 5.275, 7.252], [0.211, 8.783, 7.152], [5.629, 1.236, 6.678], [7.055, 5.729, 6.407], [6.173, 5.661, 1.459], [5.056, 4.322, 6.816], [8.54, 8.398, 6.89], [6.382, 8.079, 0.544], [9.55, 3.273, 1.94], [3.279, 6.324, 0.782], [10.176, 5.172, 9.062], [4.912, 6.92, 6.205], [1.964, 9.74, 1.332], [9.287, 5.353, 3.786], [9.142, 2.164, 10.1], [1.158, 6.488, 3.635], [3.177, 4.9, 5.196], [4.489, 0.554, 0.879], [7.224, 3.808, 4.523], [7.12, 2.758, 1.511], [6.709, 6.252, 3.816], [3.296, 9.745, 6.853], [5.727, 9.365, 6.281], [4.155, 6.909, 3.618], [10.039, 6.212, 6.196], [8.836, 5.723, 1.253], [9.384, 10.208, 9.597], [1.185, 1.527, 0.242], [0.665, 7.592, 9.316], [7.926, 6.485, 8.548], [8.018, 8.06, 2.602], [7.705, 0.746, 3.601], [4.938, 4.011, 3.343], [3.569, 9.369, 9.525], [0.57, 0.254, 5.128], [10.508, 1.322, 2.949], [10.199, 8.944, 4.112], [4.713, 1.22, 3.887], [9.968, 0.945, 7.309], [3.301, 4.201, 8.646], [10.413, 3.67, 5.942], [8.072, 3.442, 7.302], [4.575, 3.178, 0.239], [2.671, 3.771, 2.252], [2.407, 7.398, 6.249], [1.248, 3.265, 4.202], [0.421, 7.675, 1.553], [6.032, 2.785, 8.787], [1.188, 10.184, 9.387], [2.562, 9.192, 3.751], [9.983, 10.176, 1.501], [4.205, 8.549, 1.527], [7.223, 0.205, 0.876], [1.045, 2.506, 8.268], [2.335, 1.153, 2.895], [7.924, 0.164, 6.102], [5.568, 6.002, 9.516], [3.824, 1.088, 8.958]], "Zr": [[9.768, 9.889, 5.983], [7.496, 9.613, 10.184], [1.064, 5.23, 5.184], [2.457, 7.504, 2.31], [7.583, 4.505, 2.66], [6.717, 7.702, 7.159], [0.837, 2.032, 6.071], [9.46, 4.092, 0.018], [1.316, 4.307, 9.059], [8.641, 1.207, 2.007], [7.566, 1.493, 7.621], [9.73, 7.205, 2.959], [0.924, 2.76, 2.02], [2.743, 0.307, 10.555], [10.588, 1.073, 9.267], [8.691, 4.657, 5.692], [4.307, 4.639, 1.422], [4.113, 2.563, 7.588], [6.659, 4.656, 8.276], [6.02, 1.813, 10.74]]}}, "run_times": ["melt and quench on the learned potential PET-MAD-S 1.6 (with VASP's single points, to correct its pressure), 6 runs (95 to 101 atoms): 6,926 to 11,634 s each on 4 vCPUs (AMD EPYC).", "r²SCAN+rVV10 relaxation in VASP, 6 runs (95 to 101 atoms): 214 to 540 s each on 16 vCPUs (AMD EPYC, Intel Xeon).", "r²SCAN response to a field in VASP, 4 runs (95 to 100 atoms): 1,597 to 1,911 s each on 16 vCPUs (AMD EPYC, Intel Xeon).", "r²SCAN+rVV10 force constants in VASP, 4 runs (95 to 100 atoms): 559 to 881 s each on 16 vCPUs (Intel Xeon).", "r²SCAN+rVV10 elastic constants in VASP, 6 runs (95 to 101 atoms): 802 to 1,366 s each on 16 vCPUs (AMD EPYC, Intel Xeon).", "HSE06 levels in VASP, 4 runs (95 to 100 atoms): 126 to 337 s each on 16 vCPUs (AMD EPYC, Intel Xeon).", "r²SCAN optical spectrum in VASP, 4 runs (95 to 100 atoms): 350 to 1,339 s each on 16 vCPUs (AMD EPYC)."]}